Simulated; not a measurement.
{"material": "amorphous SiO₂/largely crystalline HfO₂ with an oxide layer of 50% Dy and 50% Sm", "family": "dipole layers between amorphous silica and largely crystalline hafnia", "design": {"dopant": "Dy", "codopant": "Sm", "share": 50}, "added_cations_1e14_per_cm2": {"Dy": 3.63, "Sm": 3.63}, "method": "Learned potentials made this structure. NEP89 quenched the two films, and PET-MAD relaxed them, and then, with every mass set to 25 u, melted the middle of the stack at 5000 K, held it at 3200 K for 4.5 ps, cooled it to 1400 K in 9 ps and then to 100 K, and relaxed it. r²SCAN in our DFT code at 500 eV (PAW, Γ point, dipole correction) then relaxed it for up to 12 steps, towards 0.12 eV/Å. Atoms tagged 0 stayed where the potentials put them, and those tagged 2 moved as one body. The undoped stacks' and crystalline oxides' values were calculated beforehand in our DFT code, with the same PAW files. A threshold shift is the vacuum step of a blank, which is the same stack with a layer of HfO₂, less this stack's. The learned potential is poor for open 4f shells, so it melted Y in place of Dy, and only the DFT relaxation tells the two apart. There Dy is trivalent, with its 4f electrons held in the core, so their levels are left out of the gap. The learned potential is poor for open 4f shells, so it melted Y in place of Sm, and only the DFT relaxation tells the two apart. There Sm is trivalent, with its 4f electrons held in the core, so their levels are left out of the gap.", "check_against_measurements": "This method missed its check: for six elements, differences between mean shifts were 0.32 V off, where 0.25 was allowed and predicting no change gives 0.44. That supports a large change's direction, and not its size. The other quantities are unchecked. Measured with Dy alone, in other stacks: about −0.25 V from a 1 nm cap, of which an unknown share reached the interface (Van Elshocht et al., Journal of Vacuum Science and Technology B 27, 209, 2009). No measured shift was compared for Sm.", "limits": "There is no silicon channel, gate metal or fixed charge, and the layer was put at the interface by hand. The potentials have no explicit long-range electrostatics. PET-MAD's energies favour large dipoles more than r²SCAN's do, so it probably exaggerates differences between layers. The slab's free faces can set its gap. The melt's height is fixed by an assumed volume for each oxide, which the added thickness mostly repeats.", "note": "This is one small glass. Its step scatters from glass to glass by 0.6 to 1.2 V, depending on the layer, so only the mean of many is a prediction. A state's shares are as our DFT code divides it among the atoms, and another division would give other shares.", "caution": "Some of these results are doubtful; see the notes after them.", "zero_of_the_shifts": "The blank only adds HfO₂ to HfO₂, which should shift nothing, yet its vacuum step lies 0.26 ± 0.05 V from that of the stack with no layer, for an unknown cause. So the zero of these shifts is unsure by about that much, and those from the blank were mostly more negative than the measured ones.", "threshold_shift_of_all_cells_V": {"mean": -0.524, "standard_error": 0.077, "cells": 128, "mean_from_the_stack_with_no_layer": -0.259}, "r2SCAN": {"vacuum_step_hafnia_less_silica_eV": -0.735, "slab_gap_eV": 4.002, "highest_filled_state_shares": {"O": 0.95, "Si": 0.0, "Hf": 0.04, "Sm": 0.0, "Dy": 0.0}, "lowest_empty_state_shares": {"O": 0.61, "Si": 0.05, "Hf": 0.15, "Sm": 0.15, "Dy": 0.05}, "threshold_shift_V": -0.631, "largest_force_left_eV_per_angstrom": 0.112, "dopants": {"Dy": {"effective_coordination_number": 5.17, "oxygen_bond_angstrom": 2.248, "share_of_its_oxygens_on_Si": 0.7, "share_of_its_oxygens_on_Hf": 0.45}, "Sm": {"effective_coordination_number": 5.64, "oxygen_bond_angstrom": 2.369, "share_of_its_oxygens_on_Si": 0.41, "share_of_its_oxygens_on_Hf": 0.73}}, "Si_O_Si_bridges": 38, "oxygens_on_one_Si": 20, "O_O_bonds": 0}, "structure_from_the_learned_potentials": {"cell_angstrom": [10.5, 10.5, 29.0], "elements": "O O O O O Si Si O Si Si Si Si O O O O O O Si O O O Si O Si Si O Si Si O O O O O O Si O O O O Si O O O O Si Si Si O O O Si Si Si O O O O O O O Si O O O Si O O Si Si O O Hf O O O Hf Hf O O O O Hf O O Hf O O Hf O Hf O O O Hf O O O O O Hf Hf O O O O O O O Hf O O O O O O O Hf Hf Hf Hf O O O O O Hf O O Hf Hf O O Hf Hf O O Hf Hf O Hf Hf O O Sm O Dy O Dy O Sm O O Dy O O O O O Sm Sm O O Dy", "tags": "00011101110100101100001110110011101000110001010010101100001001111000111112211211212111211122221112222112222221121112112221112222221211211211122111111111111111111111", "positions_angstrom": [[0.65, 7.372, 8.471], [7.923, 1.244, 8.7], [8.606, 9.774, 5.687], [9.679, 0.258, 13.859], [9.495, 8.034, 13.13], [8.162, 6.598, 9.749], [7.054, 9.508, 6.129], [7.183, 6.414, 11.034], [7.958, 2.827, 9.037], [6.394, 5.873, 12.352], [3.577, 5.791, 7.062], [5.965, 9.945, 14.561], [9.646, 9.429, 7.994], [1.666, 3.479, 5.135], [8.992, 7.96, 9.987], [0.365, 2.667, 7.233], [2.26, 6.108, 11.144], [8.67, 3.106, 14.57], [6.63, 6.561, 6.865], [2.725, 1.775, 6.756], [2.504, 6.864, 6.462], [7.392, 6.573, 8.309], [1.8, 7.986, 14.835], [0.661, 9.409, 10.278], [5.307, 3.422, 10.786], [6.426, 0.661, 8.437], [5.463, 0.477, 9.707], [10.157, 4.222, 10.431], [10.016, 9.482, 6.426], [9.395, 3.806, 5.362], [9.2, 2.938, 10.097], [9.323, 5.459, 9.807], [1.999, 7.959, 13.241], [0.58, 0.2, 6.243], [5.024, 2.057, 11.632], [1.262, 1.297, 7.246], [8.175, 3.65, 7.675], [7.003, 2.709, 5.436], [6.499, 3.277, 9.676], [6.03, 4.293, 11.964], [0.353, 3.848, 6.086], [1.536, 0.612, 8.675], [5.041, 6.431, 7.153], [2.896, 0.724, 10.817], [3.737, 4.37, 6.316], [3.58, 5.456, 19.221], [5.783, 1.675, 5.745], [3.136, 2.977, 5.751], [1.177, 4.078, 9.887], [4.432, 2.27, 5.018], [5.065, 6.709, 12.648], [7.929, 3.869, 6.088], [2.555, 4.989, 10.006], [2.107, 10.138, 9.84], [6.676, 9.743, 7.702], [6.801, 7.912, 5.96], [5.627, 1.62, 7.379], [6.175, 0.134, 5.303], [7.015, 5.606, 13.823], [0.434, 5.36, 6.703], [0.163, 8.031, 6.01], [10.276, 8.56, 9.205], [3.134, 8.922, 9.765], [3.907, 4.078, 10.354], [9.794, 5.166, 16.486], [0.928, 6.899, 6.916], [2.892, 5.455, 8.493], [7.207, 5.324, 5.978], [4.538, 0.569, 11.057], [8.95, 9.276, 13.991], [1.805, 9.409, 15.584], [1.57, 1.118, 17.959], [9.124, 7.216, 16.576], [1.557, 0.12, 21.969], [10.302, 8.225, 23.979], [6.974, 6.5, 20.262], [8.594, 8.689, 20.097], [3.304, 1.536, 22.453], [2.873, 7.015, 15.614], [10.168, 7.37, 20.356], [6.806, 0.167, 23.924], [9.216, 9.032, 15.647], [10.302, 6.785, 22.456], [2.495, 6.023, 18.128], [9.409, 1.851, 17.178], [6.392, 7.191, 18.45], [5.053, 7.9, 22.166], [3.182, 3.956, 19.591], [1.417, 7.335, 19.398], [2.038, 9.105, 19.095], [5.054, 9.373, 23.554], [8.565, 5.371, 21.97], [3.304, 0.167, 23.926], [8.551, 7.897, 22.168], [5.805, 1.398, 16.826], [5.239, 2.486, 18.652], [4.402, 0.202, 18.131], [6.8, 8.226, 23.982], [5.053, 2.651, 22.162], [6.805, 5.416, 23.925], [5.054, 4.122, 23.553], [1.304, 0.348, 19.785], [10.373, 1.751, 20.318], [10.307, 5.416, 23.929], [3.304, 5.418, 23.927], [3.305, 8.227, 23.98], [8.565, 0.12, 21.97], [1.556, 5.37, 21.97], [10.306, 0.165, 23.927], [1.352, 5.641, 16.428], [8.111, 3.556, 18.686], [8.554, 2.648, 22.167], [7.199, 6.426, 16.619], [7.112, 0.686, 18.256], [3.22, 6.645, 20.301], [1.553, 7.898, 22.169], [3.176, 1.244, 20.194], [2.803, 3.244, 15.132], [3.302, 6.787, 22.455], [6.801, 6.787, 22.456], [1.554, 9.372, 23.555], [1.288, 1.907, 14.694], [6.938, 1.758, 20.431], [0.384, 7.165, 17.642], [5.059, 0.124, 21.969], [10.306, 2.975, 23.977], [8.554, 9.371, 23.555], [6.802, 2.977, 23.978], [1.557, 2.648, 22.165], [1.556, 4.121, 23.554], [8.688, 1.636, 19.15], [3.306, 2.976, 23.979], [2.214, 3.801, 16.93], [8.573, 3.566, 16.604], [6.803, 1.538, 22.454], [5.143, 5.445, 18.759], [6.653, 3.158, 16.245], [8.557, 4.122, 23.554], [5.556, 0.372, 19.726], [6.508, 9.076, 19.753], [3.226, 2.352, 18.347], [10.305, 1.535, 22.453], [5.055, 5.372, 21.968], [3.861, 1.911, 16.332], [10.197, 2.388, 13.346], [6.049, 9.968, 16.215], [6.363, 3.239, 14.042], [8.353, 7.916, 18.277], [3.621, 8.048, 11.727], [7.316, 9.404, 13.84], [6.358, 4.097, 20.012], [0.433, 7.076, 15.08], [1.511, 4.735, 14.521], [0.45, 6.352, 12.881], [4.806, 9.871, 12.048], [5.829, 1.101, 14.445], [4.868, 7.583, 17.272], [10.237, 4.318, 12.057], [4.49, 4.289, 14.67], [0.264, 0.428, 16.057], [5.249, 6.522, 15.121], [9.721, 10.095, 19.319], [4.764, 8.808, 14.537], [3.832, 9.248, 16.648]]}, "structure_after_r2SCAN": {"cell_angstrom": [10.5, 10.5, 29.0], "elements": "O O O O O Si Si O Si Si Si Si O O O O O O Si O O O Si O Si Si O Si Si O O O O O O Si O O O O Si O O O O Si Si Si O O O Si Si Si O O O O O O O Si O O O Si O O Si Si O O Hf O O O Hf Hf O O O O Hf O O Hf O O Hf O Hf O O O Hf O O O O O Hf Hf O O O O O O O Hf O O O O O O O Hf Hf Hf Hf O O O O O Hf O O Hf Hf O O Hf Hf O O Hf Hf O Hf Hf O O Sm O Dy O Dy O Sm O O Dy O O O O O Sm Sm O O Dy", "tags": "00011101110100101100001110110011101000110001010010101100001001111000111112211211212111211122221112222112222221121112112221112222221211211211122111111111111111111111", "positions_angstrom": [[0.65, 7.372, 8.471], [7.923, 1.244, 8.7], [8.606, 9.774, 5.687], [9.884, 0.162, 13.718], [9.737, 7.95, 12.987], [8.244, 6.576, 9.689], [7.054, 9.508, 6.129], [7.285, 6.316, 10.95], [7.97, 2.824, 9.031], [6.542, 5.794, 12.28], [3.577, 5.791, 7.062], [6.22, 9.87, 14.434], [9.646, 9.429, 7.994], [1.666, 3.479, 5.135], [9.017, 7.956, 9.973], [0.365, 2.667, 7.233], [2.332, 6.06, 11.116], [8.928, 3.051, 14.491], [6.63, 6.561, 6.865], [2.725, 1.775, 6.756], [2.504, 6.864, 6.462], [7.392, 6.573, 8.309], [2.084, 7.909, 14.746], [0.69, 9.406, 10.266], [5.339, 3.386, 10.777], [6.426, 0.661, 8.437], [5.451, 0.478, 9.684], [10.205, 4.235, 10.36], [10.016, 9.482, 6.426], [9.395, 3.806, 5.362], [9.217, 2.959, 10.075], [9.422, 5.458, 9.659], [2.237, 7.924, 13.152], [0.58, 0.2, 6.243], [5.027, 2.035, 11.623], [1.262, 1.297, 7.246], [8.175, 3.65, 7.675], [7.003, 2.709, 5.436], [6.503, 3.241, 9.645], [6.119, 4.23, 11.923], [0.353, 3.848, 6.086], [1.536, 0.612, 8.675], [5.041, 6.431, 7.153], [2.901, 0.706, 10.822], [3.737, 4.37, 6.316], [3.93, 5.394, 19.064], [5.783, 1.675, 5.745], [3.136, 2.977, 5.751], [1.232, 4.015, 9.844], [4.432, 2.27, 5.018], [5.226, 6.646, 12.577], [7.929, 3.869, 6.088], [2.596, 4.937, 9.986], [2.132, 10.124, 9.825], [6.676, 9.743, 7.702], [6.801, 7.912, 5.96], [5.627, 1.62, 7.379], [6.175, 0.134, 5.303], [7.264, 5.528, 13.694], [0.434, 5.36, 6.703], [0.163, 8.031, 6.01], [10.293, 8.568, 9.201], [3.175, 8.927, 9.716], [3.951, 4.05, 10.328], [10.134, 5.083, 16.373], [0.928, 6.899, 6.916], [2.892, 5.455, 8.493], [7.207, 5.324, 5.978], [4.546, 0.559, 11.042], [9.173, 9.178, 13.851], [2.106, 9.314, 15.512], [1.907, 1.049, 17.844], [9.468, 7.118, 16.472], [1.91, 0.03, 21.826], [10.654, 8.135, 23.836], [7.301, 6.442, 20.146], [8.955, 8.637, 19.965], [3.657, 1.446, 22.309], [3.151, 6.93, 15.511], [10.523, 7.321, 20.218], [7.159, 0.077, 23.78], [9.45, 8.912, 15.494], [10.655, 6.695, 22.312], [2.819, 5.921, 17.995], [9.717, 1.884, 17.08], [6.755, 7.12, 18.334], [5.406, 7.81, 22.022], [3.596, 3.886, 19.468], [1.762, 7.253, 19.261], [2.38, 9.019, 18.942], [5.407, 9.283, 23.41], [8.918, 5.281, 21.826], [3.656, 0.077, 23.782], [8.903, 7.807, 22.024], [6.139, 1.313, 16.707], [5.577, 2.366, 18.52], [4.749, 0.114, 18.015], [7.153, 8.136, 23.838], [5.406, 2.561, 22.018], [7.158, 5.326, 23.781], [5.407, 4.032, 23.409], [1.647, 0.264, 19.647], [10.716, 1.665, 20.185], [10.659, 5.326, 23.786], [3.657, 5.328, 23.784], [3.657, 8.137, 23.836], [8.918, 0.03, 21.826], [1.909, 5.28, 21.826], [10.659, 0.075, 23.784], [1.668, 5.524, 16.304], [8.425, 3.517, 18.596], [8.907, 2.558, 22.024], [7.577, 6.243, 16.561], [7.472, 0.613, 18.108], [3.585, 6.577, 20.15], [1.906, 7.808, 22.025], [3.508, 1.168, 20.066], [3.1, 3.12, 15.011], [3.655, 6.697, 22.311], [7.154, 6.697, 22.312], [1.907, 9.282, 23.411], [1.598, 1.784, 14.56], [7.291, 1.641, 20.295], [0.723, 7.079, 17.523], [5.411, 0.034, 21.825], [10.658, 2.885, 23.833], [8.907, 9.281, 23.411], [7.155, 2.887, 23.835], [1.909, 2.558, 22.022], [1.909, 4.031, 23.411], [9.022, 1.599, 19.02], [3.659, 2.886, 23.835], [2.538, 3.7, 16.806], [8.821, 3.575, 16.535], [7.156, 1.448, 22.31], [5.477, 5.392, 18.571], [6.92, 3.1, 16.137], [8.91, 4.032, 23.41], [5.907, 0.276, 19.592], [6.882, 9.007, 19.634], [3.563, 2.272, 18.215], [10.658, 1.445, 22.309], [5.408, 5.282, 21.824], [4.182, 1.811, 16.209], [10.471, 2.326, 13.195], [6.356, 9.889, 16.08], [6.655, 3.155, 13.954], [8.701, 7.86, 18.149], [3.792, 7.994, 11.645], [7.539, 9.276, 13.687], [6.615, 4.007, 19.964], [0.718, 6.996, 14.975], [1.801, 4.621, 14.397], [0.669, 6.297, 12.801], [4.864, 9.85, 11.998], [6.143, 1.022, 14.284], [5.22, 7.547, 17.182], [10.303, 4.375, 11.969], [4.773, 4.17, 14.572], [0.49, 0.328, 15.966], [5.521, 6.425, 15.075], [10.067, 10.037, 19.144], [4.988, 8.773, 14.443], [4.119, 9.187, 16.559]]}, "notes_on_the_results": {"known_limit": "Where our DFT code holds a lanthanide's 4f shell in the core, it uses pslibrary's PAW files with an added f projector. That projector was set by agreement with VASP, so a repeat in VASP isn't wholly independent. "}, "run_times": ["melt and quench of 2 cells with the learned potential PET-MAD, 64 runs (164 atoms): 3,714 to 6,602 s each on 4 vCPUs (AMD EPYC).", "r²SCAN relaxation in our DFT code, 128 runs (164 atoms): 125 to 1,239 s each on 16 vCPUs (AMD EPYC, Intel Xeon).", "HSE06 single point in our DFT code, 4 runs (164 atoms): 522 to 854 s each on 16 vCPUs (AMD EPYC, Intel Xeon)."]}